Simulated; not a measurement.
{"fragment": "acac", "formula": "C5H7O2", "covered_by": "O*, 16 in the cell, or 10.9 a nm²", "abbreviations": {"acac": "acetylacetonate, C5H7O2"}, "face": "θ-CuAl₂(001)", "about": "Part of a network of reactions for the thermal atomic layer deposition of CuAl2 on itself. The slab was cut from the crystal at rev-vdW-DF2's lattice (a = 6.044, c = 4.870 Å), and is 7.1 Å thick, with its lowest 55% of atoms held and Al outermost. In rev-vdW-DF2 it had the lowest surface energy of 29 endings of 9 low-index faces that aren't polar, each in its smallest cell, at chemical potentials midway between those of the film's equilibria with its two neighbouring solids. In rev-vdW-DF2's tests of this slab with Cl, CO and an adatom, a finer k-mesh than the energies' moved an energy of adsorption by up to 0.07 eV (5.8%), a wider cell (where the site was the same) by 0.02 eV (1.8%), and more held layers by 0.10 eV (8.0%), where the percentages are of those energies' mean size. The film is taken to be this form of the crystal, though it may grow in another, or be amorphous.", "method": "Plane-wave PAW DFT in our DFT code. rev-vdW-DF2 made the structures and vibrations, from starts that learned potentials proposed, and r²SCAN+rVV10, optB88-vdW and RPBE are single points on those structures. optB88-vdW is close kin to rev-vdW-DF2, so their agreement shows little. RPBE has no dispersion, so it binds large fragments too weakly, to the slab and to each other. A star marks what is adsorbed. Energies are electronic, with no zero-point energy unless they say so. PET-MAD ran with D3 dispersion. The slab is Al64Cu24, with its lowest 48 atoms held, in a cell of 1.46 nm² by 27.5 Å, with a dipole correction. Its k-mesh is 3×3 for structures and 3×3 for energies, which are extrapolated from a Gaussian smearing of 0.2 eV. Each energy had a search for lower electronic states. rev-vdW-DF2's also tested for a magnet, and the other methods have spin only where it found one. In a bond or a structure the slab's atoms are marked (s) and the layer's (l), and z is from the slab's highest atom under the layer alone. Atoms count as bonded within 1.22 times the sum of their covalent radii plus 0.1 Å, and hollows of different stacking aren't told apart. Wavenumbers are with the slab held still, so by the reduced mass the stretch of a bond to one of its atoms is too low, by up to about half where that atom is much the lighter. The layer is held still too, so the stretch of a heavy atom's bond to one of its light atoms can be several times too low. The layer's copies are spectators, and whatever the equation names is added to them. Every structure has that same count, which stay whole on the slab but are arranged anew, and its energy is taken against the layer alone, as its own search arranged it, which needn't be the lowest way. What is added can squeeze the spectators into the rest of a small cell, which can cost more than on a wide face at this coverage. Only a metal atom that is added, bare or in a complex, may bond to spectators, and not if one of its ligands is their like. Any other bond to one counts as another species, and so as another step. Whether such a layer would form, or last at a process's temperature, isn't tested here.", "the_layer_alone_in_rev-vdW-DF2": {"copies_by_their_bonds": {"O to 3 Al": 11, "O to 2 Al": 4, "O to 2 Al and 1 Cu": 1}, "it_rebuilds_the_face": "It moves atoms of the slab by up to about 1.8 Å."}, "known_errors": ["Against 9 binding energies of H, O and small molecules on Ru, Rh and Ir, derived from measurements, the mean absolute error was 0.33 eV (29% of the mean size) in rev-vdW-DF2, 0.49 (43%) in r²SCAN+rVV10, 0.33 (29%) in optB88-vdW and 0.29 (25%) in RPBE. In rev-vdW-DF2, all of them were too strong. RPBE's error is mostly that of NH₃ and two alkanes, which it binds too weakly or not at all. In rev-vdW-DF2, 7 differences between them of over 0.2 eV (0.61 on average) were 25% off, and 100% had the right sign. So rev-vdW-DF2 missed our pass mark (0.2 eV and 25%, with differences under 50% off and 85% right in sign). Trends between faces are barely tested. No measured case had a halogen, a precursor or a large ligand, or was on Mo or a compound.", "That check is of clean faces. Among spectators only two values were checked, water's binding among O on Ru and CO's barrier to burning among O on Rh (with 0.44 of a layer, against the measured 0.5), and the mean absolute error was 0.18 eV (20% of the mean size) in rev-vdW-DF2, 0.33 (37%) in r²SCAN+rVV10, 0.18 (21%) in optB88-vdW and 0.27 (30%) in RPBE. These are too few for a pass.", "A lower arrangement may exist. A fragment that is no step's reactant has seldom had such a start.", "Of 161 random states and tops on covered faces, a search twice as long from another seed found one lower by over 0.1 eV for 29 (18%), by 1.12 eV at most, and only a higher one for 25. It found one for 1 of the 2 that had none.", "In 14 random cases with no spin in the narrower cells, VASP's r²SCAN+rVV10 gave the saddles' heights over their two ends within 0.008 eV of this program's on average (1.0% of their mean size), and 0.04 eV at worst."], "search": "The learned potential PET-MAD relaxed 56 starts, and then 32 changes to the lowest. Some were set aside, as one of the slab's atoms left its site (5 starts); it bonded to a spectator (3 starts). Another learned potential relaxed the lowest again. DFT relaxed 3 of the proposed structures.", "reaction": "5 CH4(g) + 2 H2O(g) → acac* + 8.5 H2(g)", "its_energy_eV": {"covered": {"rev-vdW-DF2": 2.68, "r²SCAN+rVV10": 3.29, "optB88-vdW": 2.2, "RPBE": 4.34, "range": "2.14 eV, 68% of their mean size (1.09 eV without RPBE)", "signs": "agree"}, "clean": {"rev-vdW-DF2": 2.55, "r²SCAN+rVV10": 3.07, "optB88-vdW": 2.19, "RPBE": 4.67}}, "rise_from_the_clean_face_eV": {"rev-vdW-DF2": 0.13, "r²SCAN+rVV10": 0.22, "optB88-vdW": 0.01, "RPBE": -0.33, "range": "0.55 eV, 319% of their mean size (0.21 eV without RPBE)", "signs": "differ, but only by RPBE's"}, "in_rev-vdW-DF2": {"bonded": "O to 1 Al (×2)", "bonded_on_the_clean_face": "C to 1 Al (×2); O to 2 Al; O to 1 Al", "bonds_to_the_slab_Å": {"O6–Al(s)": [1.86], "O14–Al(s)": [1.79]}, "own_bonds_Å": {"C1–C5": 1.49, "C5–O6": 1.3, "C5–C7": 1.4, "C7–C9": 1.4, "C9–C10": 1.5, "C9–O14": 1.29}, "bader_charge_e": -0.95, "bader_charges_e": {"C1": 0.01, "C5": 0.72, "O6": -1.36, "C7": -0.02, "C9": 0.74, "C10": 0.02, "O14": -1.32}, "work_function_eV": {"the_layer_alone": 4.5, "with_it": 3.45}, "to_the_nearest_spectators_Å": ["O6–O(l) 2.51", "H4–O(l) 2.65", "H2–O(l) 2.72"], "structure_Å": "C1 0.00 0.00 2.43; H2 0.72 -0.72 2.02; H3 -0.21 -0.24 3.48; H4 -0.93 -0.11 1.85; C5 0.50 1.40 2.28; O6 1.03 1.74 1.15; C7 0.38 2.32 3.33; H8 -0.11 1.97 4.23; C9 0.94 3.60 3.36; C10 0.85 4.43 4.61; H11 1.86 4.74 4.91; H12 0.29 5.35 4.39; H13 0.37 3.89 5.43; O14 1.57 4.17 2.39; Al(s) 2.04 1.35 -0.36; Al(s) 1.61 4.09 0.60; O(l) 2.94 2.94 0.04; O(l) -1.60 1.07 -0.43; O(l) 0.32 -1.76 -0.46"}, "doubts": ["Some of these results are doubtful; see the notes after them."], "notes_on_the_results": {"doubts": ["acac*, with the layer, moves an atom of the slab by about 2.3 Å, so it doesn't simply lie on the face as that was cut.", "acac* on the clean face moves an atom of the slab by 0.8 Å, so it doesn't simply lie on the face as that was cut."]}, "run_times": ["a search for a fragment's layers with the learned potential PET-MAD (120 atoms): 2,505 s on 16 vCPUs (AMD EPYC).", "anneals by molecular dynamics, and relaxations with a learned potential, and not DFT (104 atoms): 102 s on one shared H100.", "relaxations with a learned potential, and not DFT, 2 runs (104 to 118 atoms): 1 s each on one shared H100.", "rev-vdW-DF2 relaxation of a slab in our DFT code, 8 runs (104 to 118 atoms): 111 to 488 s each on 16 vCPUs (AMD EPYC, Intel Xeon).", "rev-vdW-DF2 single point on a slab in our DFT code, with a search for lower electronic states, 4 runs (104 to 118 atoms): 48 to 611 s each on 16 vCPUs (AMD EPYC, Intel Xeon).", "a search for a fragment's poses with the learned potential PET-MAD (102 atoms): 825 s on 16 vCPUs (AMD EPYC).", "a search for a fragment's poses among spectators with the learned potential PET-MAD (118 atoms): 694 s on 16 vCPUs (Intel Xeon).", "r²SCAN+rVV10 single point on a slab in our DFT code, with a search for lower electronic states, 2 runs (104 to 118 atoms): 189 to 244 s each on 16 vCPUs (AMD EPYC).", "optB88-vdW single point on a slab in our DFT code, with a search for lower electronic states, 2 runs (104 to 118 atoms): 54 to 161 s each on 16 vCPUs (AMD EPYC, Intel Xeon).", "RPBE single point on a slab in our DFT code, with a search for lower electronic states, 2 runs (104 to 118 atoms): 38 to 50 s each on 16 vCPUs (AMD EPYC).", "rev-vdW-DF2 force constants of an adsorbate by finite differences in our DFT code, 3 runs (118 atoms): 1,502 to 1,639 s each on 16 vCPUs (AMD EPYC, Intel Xeon)."]}